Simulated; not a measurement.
{"formula": "TlCuZrS3", "space_group": "Cmcm", "property": "spin–orbit splittings at the band edges", "method": {"name": "r²SCAN with spin–orbit coupling", "program": "dft", "known_error": "In our tests on 11 semiconductors with no atom heavier than tellurium, r²SCAN's split-off energies were typically 5% under the measured ones (in Carrier and Wei, arXiv:cond-mat/0403409), while its gaps are usually too narrow, and its spin splittings have had only one test against measurement (Sakano et al., arXiv:1205.3005)."}, "notes": ["The bands, and so the gap, were made self-consistent with spin–orbit coupling, with no atom moved.", "The crystal has an inversion, which with time reversal keeps every level twofold, so no band's spins are split.", "Coordinates of k are in the reciprocal axes of the conventional cell.", "The remaining notes are on the crystal's structure and ground state.", "r²SCAN puts Cu's and Ag's filled d levels too high, so such a compound's gap is typically 0.6 to 1.1 eV too narrow, and can close."], "structure": {"cell": {"a": 3.732, "b": 14.228, "c": 9.809}, "sites": [["Tl", "4c", 0, 0.2567, 0.25], ["Cu", "4c", 0, 0.5375, 0.25], ["Zr", "4a", 0, 0, 0], ["S", "4c", 0, 0.9394, 0.25], ["S", "8f", 0, 0.3787, 0.5519]], "relaxed_in": "r²SCAN", "starting_structure": "a calculated one from the Materials Project"}, "values": {"r²SCAN_gap_without_the_coupling_eV": 0.89, "r²SCAN_gap_with_the_coupling_eV": 0.88, "valence_top_at": "zone-boundary point k = (0, 1, 0)", "conduction_bottom_at": "Γ", "valence_spin_splitting_meV": 0, "valence_spin_splitting_coefficient_α_eV_Å": 0, "conduction_spin_splitting_meV": 0, "conduction_spin_splitting_coefficient_α_eV_Å": 0}, "ground_state": {"method": "r²SCAN", "program": "dft", "energy_above_hull_meV_per_atom": 0, "magnetic_order": "none"}, "notes_on_the_results": {"notes": ["Without the coupling, neither edge is a threefold level that lies clear of the other bands, so no split-off energy is given."]}, "run_times": {"this_property": ["r²SCAN+SOC single point with band energies (12 atoms, 81 k-points, with a search for the band edges over many further k-points): 17 s on 16 vCPUs (AMD EPYC)."]}}